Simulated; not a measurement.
{"formula": "V12RhSn3", "space_group": "Pmmm", "property": "Mössbauer parameters", "of": {"nucleus": "119Sn"}, "method": {"name": "r²SCAN", "program": "dft", "known_error": "In our tests its isomer shifts missed 27 measured ones by 0.12 mm/s on average, and its splittings were typically a quarter off, and too large for tin(II)."}, "notes": ["The parameters are for atoms at rest. Velocities are for the γ ray of 23.87 keV. The splitting has the sign of eQVzz, for the excited level's tabulated quadrupole moment Q of −132 mb (Stone, IAEA, INDC(NDS)-0833, 2021). A site's number counts its element's sites in the structure's order.", "The hyperfine field rests on the calculated magnetic order, leaves out its orbital and dipolar parts, and isn't given as a value. At Sb in Pd₂MnSb it was 15% too large (Phys. Rev. C 13, OSTI 7362589).", "The isomer shift is against CaSnO₃ or SnO₂, from the density at the nucleus by a straight line that is fitted to the measured shifts of 27 sites. How well it ranks similar crystals hasn't been tested.", "Spin–orbit coupling is left out, which can move the gradients at and beside Sn. In our tests it moved some heavy elements' by next to nothing, and Bi's in Bi₂Se₃ by over half.", "The gradients are those of the magnetic state, whose order, uneven filling of the orbitals or slight distortion can give a site a gradient or an asymmetry that the structure's symmetry forbids.", "The remaining notes are on the crystal's structure and ground state.", "r²SCAN can give a metal moments that are too large, or that the real one lacks, and can choose the wrong order."], "caution": "The crystal's structure or ground state is in some doubt; see the notes after the results.", "structure": {"cell": {"a": 4.917, "b": 4.916, "c": 9.83}, "sites": [["V", "2m", 0, 0.2603, 0], ["V", "2n", 0, 0.2482, 0.5], ["V", "2s", 0.5, 0, 0.1148], ["V", "2s", 0.5, 0, 0.3691], ["V", "4x", 0.2541, 0.5, 0.2398], ["Rh", "1f", 0.5, 0.5, 0], ["Sn", "1h", 0.5, 0.5, 0.5], ["Sn", "2q", 0, 0, 0.2487]], "relaxed_in": "r²SCAN", "starting_structure": "a guess, made by putting other elements into a known structure and scaling its cell"}, "values": {"sites": {"Sn1": {"isomer_shift_mm_per_s": 1.44, "quadrupole_splitting_mm_per_s": -0.33, "Vzz_1e21_V_per_m2": 3.9, "asymmetry": 0.35, "Vzz_axis": "along c", "contact_hyperfine_field_T": null}, "Sn2": {"isomer_shift_mm_per_s": 1.47, "quadrupole_splitting_mm_per_s": -0.1, "Vzz_1e21_V_per_m2": 1.18, "asymmetry": 0.04, "Vzz_axis": "at 52° to its shortest bond (to V)", "contact_hyperfine_field_T": null}}, "mean_isomer_shift_mm_per_s": 1.46}, "ground_state": {"method": "r²SCAN", "program": "dft", "energy_above_hull_meV_per_atom": 42, "magnetic_order": "antiferromagnetic"}, "notes_on_the_results": {"notes": ["At Sn1 the calculation gives a contact hyperfine field of zero.", "At Sn2 the calculation gives a contact hyperfine field of zero.", "By Löwdin's projections, Sn1's valence shell holds 1.34 s and 3.43 p electrons, of which the p orbital along the axis of Vzz holds 1.13 electrons, and the two across it 1.15 each on average; Sn2's valence shell holds 1.33 s and 3.39 p electrons, of which the p orbital along the axis of Vzz holds 1.12 electrons, and the two across it 1.13 each on average. These counts move charge from anions to cations, so they compare only between sites with like neighbours, and to about 0.03 electron. In our tests an imbalance of under 0.2 electron followed the gradient poorly. In a few test crystals an s electron was worth about +3.6 mm/s of shift, and a p electron −0.4.", "The remaining notes are on the crystal's structure and ground state.", "In its magnetic order, a distortion shifts atoms by up to 0.02 Å, which is averaged out in the structure that is given."]}, "run_times": {"this_property": ["r²SCAN single point with electric field gradients, 2 runs (32 atoms, spin-polarised): 7.3 min (108 k-points) and 11 min (224 k-points) on 16 vCPUs (AMD EPYC).", "r²SCAN single point (32 atoms, 192 k-points, spin-polarised): 9.0 min on 16 vCPUs (AMD EPYC).", "Together these used 7.4 vCPU-hours."]}}